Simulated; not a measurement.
{"formula": "PuPt2In7", "space_group": "I4/mmm", "property": "plasma frequency and Fermi velocity", "method": {"name": "r²SCAN", "program": "The DFT code and BoltzTraP2 26.3.1", "known_error": "In our tests on 28 metals, its plasma frequencies missed the measured ones by 13% in the median and were mostly too high, most of all in the magnets Fe and FeSn, at 1.7 and 2.6 times the measured."}, "notes": ["BoltzTraP2 interpolated the bands from 4038 irreducible k-points. The sums over the Fermi surface are at 300 K, without spin–orbit coupling, averaged over magnetic domains. The plasma frequency is Drude's, unscreened. All electrons are taken to have one mean free path λ, which isn't calculated. Correlations that make electrons heavier are left out.", "In reality an actinide's 5f bands are much changed by spin–orbit coupling and by correlation, which are left out, so these figures are only a rough guide wherever those bands reach the Fermi level.", "These are the figures of the magnetic order that is given, and can change much with that order.", "The remaining notes are on the crystal's structure and ground state.", "A partly filled 5f shell has several states in r²SCAN, and a calculation can end in one that is up to 0.1 eV per atom above the lowest, with another gap and another ranking of the magnetic orders. In our tests, r²SCAN's volumes for metals with moments on plutonium ran from 6% too small to 10% too large.", "The ground state's moments on plutonium are the spins alone, without the orbital moments that spin–orbit coupling brings. The real moments on plutonium, and their order, may be quite different, and in many such metals they vanish.", "DFT can miss strong correlation in the 5f bands of plutonium, so the real states at the Fermi level may be quite different.", "r²SCAN can give a metal moments that are too large, or that the real one lacks, and can choose the wrong order."], "values": {"plasma_frequency_eV": 3.23, "rms_fermi_velocity_1e5_m_per_s": 3.6, "resistivity_times_mean_free_path_1e-16_ohm_m2": 19.7, "lowest_plasma_frequency_eV": 2.43, "highest_plasma_frequency_eV": 3.56, "resistivity_times_mean_free_path_along_best_axis_1e-16_ohm_m2": 17.0, "resistivity_times_mean_free_path_along_worst_axis_1e-16_ohm_m2": 29.1}, "structure": {"cell": {"a": 4.521, "c": 23.063}, "sites": [["Pu", "2a", 0, 0, 0], ["Pt", "4e", 0, 0, 0.3183], ["In", "2b", 0, 0, 0.5], ["In", "4d", 0, 0.5, 0.25], ["In", "8g", 0, 0.5, 0.1094]], "relaxed_in": "r²SCAN", "starting_structure": "a calculated one from the Materials Project"}, "ground_state": {"method": "r²SCAN", "program": "dft", "energy_above_hull_meV_per_atom": 87, "magnetic_order": "antiferromagnetic"}, "notes_on_the_results": {"notes": ["The plasma frequency is 3.56 eV in the ab plane and 2.43 along c, with a root mean square of 3.23. On their own k-mesh, these sums have 0.73 states per eV and atom at the Fermi level.", "The resistivity times λ is 17.0 × 10⁻¹⁶ Ω m² in the ab plane and 29.1 along c, with a harmonic mean of 19.7.", "The remaining notes are on the crystal's structure and ground state.", "Another structure of this formula, in space group I4/mmm too but with its atoms arranged differently, lies 73 meV per atom below the crystal."]}, "run_times": {"this_property": ["r²SCAN single point with band energies, 23 runs (20 atoms, 216 k-points, spin-polarised): from 2.3 min (bands at 42 k-points) to 13 min (bands at 286 k-points) on 16 vCPUs, summing to 2.0 h.", "BoltzTraP2, band interpolation and Boltzmann transport, 5 runs (20 atoms, 22 bands): from 3 s (42 irreducible k-points) to 20 s (1,454 irreducible k-points) on 4 vCPUs (AMD EPYC), summing to 42 s.", "BoltzTraP2, band interpolation and Boltzmann transport (20 atoms, 22 bands, 4,038 irreducible k-points): 54 s on 32 vCPUs (Intel Xeon).", "Together these used 33 vCPU-hours."]}}